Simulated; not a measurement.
{"formula": "Sr10Cu5WMo4O30", "space_group": "C2/m", "property": "orbital make-up of the electronic states", "method": {"name": "r²SCAN+U (U = 3 eV on Cu, 3 eV on W and 2.7 eV on Mo), with Löwdin's projections of the states", "program": "our DFT code", "known_error": "In our tests on eleven compounds of Cr to Ni, VASP's U, which acts on other orbitals than our DFT code's, gave the d states 1 to 9 points more of the valence edge, in one made the lowest empty state another band's, and moved the d states' centre up by up to 0.4 eV and the anion's p down by up to 0.6 in the five where those were compared, while another choice of orbitals often changes a share by 10 to 60% of itself."}, "notes": ["Our DFT code projects the states on free atoms' orbitals, made orthogonal by Löwdin's method, and our own script averages over energy, so counts and shares are approximate.", "A shell's centre is the mean energy of the middle 80% of its filled states, over all its element's atoms, and its marks are the means around their 10% and 90% points. Its count includes its share of the bonds, so a formally empty shell has one too.", "What a shell has below the lowest energy that is counted, as in the 2s bands of N, O and F, is left out, so its count can be short.", "Energies are from the valence-band top, and states are counted down to −12 eV. A shell may have gaps between its marks, so its centre is a mean and needn't be a level. Weight in a distant band can pull a mark far out, and the centre too.", "The U lowers the filled states of the shell that it acts on and raises the empty ones, so these figures depend on its size.", "The shares of the highest filled and the lowest empty state are means over any states that are degenerate with them. Those within 0.3 eV can differ, since a flatter band nearby can outweigh that state.", "The rest of the states lies in shells that aren't named, such as most elements' outer s, or in no orbital, as between the atoms. Most metals' empty p shells aren't projected on, so their neighbours' counts and shares take in part of that weight.", "The empty d shell of Sr is projected on for the shares, and not for the counts.", "The d shell of Sr is wide enough to take in part of the neighbours' states, so its weight in the filled states can be too high.", "These states are calculated without spin–orbit coupling, which would split W 5d.", "The remaining notes are on the crystal's structure and ground state.", "In our tests on ten oxides and oxychlorides of divalent Cu, the gap in r²SCAN with a U missed measured ones by 0.4 eV on average, and was from 1.0 too narrow to 0.4 too wide.", "r²SCAN+U can choose the wrong magnetic order, or give one to a crystal that really has none."], "caution": "The crystal's structure or ground state is in some doubt; see the notes after the results.", "structure": {"cell": {"a": 7.639, "b": 8.478, "c": 19.473, "beta": 101.31}, "sites": [["Sr", "4g", 0, 0.2499, 0], ["Sr", "8j", 0.0999, 0.2499, 0.1998], ["Sr", "8j", 0.1997, 0.2499, 0.3994], ["Cu", "2c", 0, 0, 0.5], ["Cu", "4i", 0.2, 0, 0.9001], ["Cu", "4i", 0.3999, 0, 0.2998], ["W", "2d", 0, 0.5, 0.5], ["Mo", "4i", 0.1002, 0, 0.7002], ["Mo", "4i", 0.3, 0, 0.0999], ["O", "4h", 0, 0.274, 0.5], ["O", "4i", 0.0446, 0, 0.0813], ["O", "4i", 0.0973, 0, 0.6018], ["O", "4i", 0.1029, 0, 0.7986], ["O", "4i", 0.1553, 0, 0.3183], ["O", "4i", 0.2443, 0, 0.4811], ["O", "4i", 0.2973, 0, 0.0015], ["O", "4i", 0.3027, 0, 0.1983], ["O", "4i", 0.3556, 0, 0.7188], ["O", "4i", 0.4447, 0, 0.8815], ["O", "4i", 0.4977, 0, 0.4014], ["O", "8j", 0.1001, 0.2258, 0.7002], ["O", "8j", 0.2001, 0.2743, 0.9001]], "relaxed_in": "r²SCAN+U (U = 3 eV on Cu, 3 eV on W and 2.7 eV on Mo)", "starting_structure": "a calculated one from the Materials Project"}, "values": {"filled_shells": {"Cu 3d": {"electrons_per_atom": 9.1, "centre_eV": -3.37, "lower_mark_eV": -5.4, "upper_mark_eV": -1.0}, "W 5d": {"electrons_per_atom": 3.0, "centre_eV": -4.52, "lower_mark_eV": -5.7, "upper_mark_eV": -3.0}, "Mo 4d": {"electrons_per_atom": 3.3, "centre_eV": -4.53, "lower_mark_eV": -5.7, "upper_mark_eV": -2.9}, "O 2p": {"electrons_per_atom": 5.1, "centre_eV": -2.48, "lower_mark_eV": -5.1, "upper_mark_eV": -0.7}}, "shares_within_0.3_eV_of_the_valence_band_top_percent": {"O 2p": 68, "Cu 3d": 27, "Mo 4d": 1, "Sr 4d": 1, "the rest": 4}, "shares_within_0.3_eV_of_the_conduction_band_bottom_percent": {"Cu 3d": 56, "O 2p": 23, "Mo 4d": 14, "W 5d": 1, "Sr 4d": 1, "the rest": 6}, "shares_of_the_highest_filled_state_percent": {"O 2p": 66, "Cu 3d": 30, "the rest": 3}, "shares_of_the_lowest_empty_state_percent": {"Cu 3d": 54, "O 2p": 21, "Mo 4d": 18, "W 5d": 1, "Sr 4d": 1, "the rest": 5}}, "ground_state": {"method": "r²SCAN+U", "program": "our DFT code", "energy_above_hull_meV_per_atom": 31, "magnetic_order": "antiferromagnetic"}, "notes_on_the_results": {"notes": ["The remaining notes are on the crystal's structure and ground state.", "The electrons with a U may settle in several states, and this is the lowest that a search found in this cell."]}, "run_times": {"this_property": ["Our DFT code, r²SCAN+U single point with density of states, 2 runs (100 atoms, 45 k-points, 150-point k-mesh for the density of states, spin-polarised): 27 to 28 min each on 32 vCPUs (Intel Xeon).", "Of these, the runs added for the analysis of the shells (methods run: r²SCAN+U) used 15 vCPU-hours.", "Of these, the runs added for the analysis of the band edges (methods run: r²SCAN+U) used 14 vCPU-hours.", "A calculation may also rest on runs that weren't added for it."]}}